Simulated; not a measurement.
{"formula": "NO3Br", "space_group": "P2_12_12_1", "property": "Seebeck coefficient against doping and temperature", "of": {"carriers": "holes"}, "method": {"name": "Boltzmann equation at a constant relaxation time, on HSE06's bands with spin–orbit coupling, as our own script fitted them to its levels and r²SCAN's", "program": "The DFT code and BoltzTraP2 26.3.1", "known_error": "In our only tests with gaps over 1 eV in r²SCAN, on three oxides and TiCoSb, whose gaps reach 2.2 eV, it fell short of all 14 measured coefficients, typically by a third. Our checks add no k-points between the lines that a note describes, so a value can occasionally be off by several times what they show, above all where many bands cross near an edge, as in a supercell."}, "notes": ["Each mass is that of one parabolic band with as many holes and the same conductivity or Seebeck coefficient.", "The values without an axis are for grains of all orientations side by side.", "While one sign of carrier conducts, the coefficient depends on how the relaxation time changes with energy, and not on its length. The second set of values has scattering in proportion to the density of states, which in doped crystals missed measurements by more, nearly always falling short, and sometimes had the wrong sign.", "Doping only moves the Fermi level in the static crystal's bands, which is crude at 10²¹ per cm³. Phonon drag and polarons are left out, and whether the crystal can be so doped or so heated isn't calculated.", "The remaining notes are on the crystal's structure and ground state.", "The gap in r²SCAN+rVV10 is typically 20 to 30% too narrow, by our tests."], "caution": "Some of these results are doubtful; see the notes after them.", "structure": {"cell": {"a": 4.078, "b": 6.507, "c": 11.492}, "sites": [["N", "4a", 0.1722, 0.0131, 0.4719], ["Br", "4a", 0.2394, 0.0202, 0.2308], ["O", "4a", 0.0287, 0.0745, 0.5618], ["O", "4a", 0.0319, 0.0945, 0.3768], ["O", "4a", 0.0988, 0.1008, 0.9669]], "relaxed_in": "r²SCAN+rVV10", "starting_structure": "a calculated one from the Materials Project"}, "values": {"net_doping_per_cm3": [1e+18, 1e+19, 1e+20, 1e+21], "seebeck_coefficient_microvolt_per_K": {"300 K": [578, 381, 194, 69], "600 K": [686, 488, 295, 134], "900 K": [750, 552, 355, 175]}, "seebeck_coefficient_with_scattering_by_density_of_states_microvolt_per_K": {"300 K": [520, 323, 138, 14], "600 K": [610, 412, 218, 56], "900 K": [670, 471, 275, 97]}, "seebeck_coefficient_by_axis_microvolt_per_K": {"a": {"300 K": [573, 376, 190, 73], "600 K": [686, 488, 296, 139], "900 K": [754, 555, 360, 180]}, "b": {"300 K": [573, 376, 190, 66], "600 K": [678, 480, 287, 126], "900 K": [740, 542, 346, 165]}, "c": {"300 K": [584, 386, 200, 71], "600 K": [693, 495, 301, 139], "900 K": [756, 558, 362, 180]}}, "conductivity_over_relaxation_time_1e18_per_ohm_m_s": {"300 K": [0.015, 0.15, 1.4, 11], "600 K": [0.012, 0.12, 1.2, 9.8], "900 K": [0.0097, 0.097, 0.96, 8.4]}, "conductivity_over_relaxation_time_by_axis_1e18_per_ohm_m_s": {"a": {"300 K": [0.0069, 0.069, 0.66, 4.9], "600 K": [0.0056, 0.056, 0.54, 4.5], "900 K": [0.0045, 0.045, 0.45, 4.0]}, "b": {"300 K": [0.018, 0.18, 1.7, 12], "600 K": [0.014, 0.14, 1.3, 11], "900 K": [0.011, 0.11, 1.1, 8.9]}, "c": {"300 K": [0.019, 0.19, 1.9, 16], "600 K": [0.017, 0.17, 1.6, 14], "900 K": [0.014, 0.14, 1.4, 12]}}, "fermi_level_below_the_valence_band_top_eV": {"300 K": [-0.11, -0.05, 0.02, 0.15], "600 K": [-0.28, -0.16, -0.04, 0.12], "900 K": [-0.49, -0.31, -0.13, 0.08]}, "conductivity_mass_in_electron_masses": {"300 K": [1.9, 1.9, 2.0, 2.6], "600 K": [2.3, 2.3, 2.4, 2.9], "900 K": [2.9, 2.9, 2.9, 3.4]}, "seebeck_mass_in_electron_masses": {"300 K": [1.9, 1.9, 2.0, 2.4], "600 K": [2.2, 2.2, 2.3, 2.6], "900 K": [2.4, 2.4, 2.4, 2.6]}, "highest_power_factor_over_relaxation_time_1e10_W_per_m_K2_s": {"300 K": 5.9, "600 K": 18, "900 K": 26}, "doping_at_that_power_factor_per_cm3": {"300 K": 3e+20, "600 K": 1e+21, "900 K": 1e+21}, "seebeck_coefficient_at_that_power_factor_microvolt_per_K": {"300 K": 130, "600 K": 134, "900 K": 175}, "gap_of_these_bands_eV": 3.6}, "ground_state": {"method": "r²SCAN+rVV10", "program": "dft", "energy_above_hull_meV_per_atom": 39, "magnetic_order": "none"}, "notes_on_the_results": {"notes": ["The bands are r²SCAN's, corrected by a fit to HSE06's own levels at 38 k-points. Near the edges the fit misses a point that is left out of it by about 1 meV, on average.", "The bands have a gap of 3.60 eV, against a gap of 2.44 eV in r²SCAN with spin–orbit coupling.", "Within 0.3 eV of their top, the valence bands have maxima at Γ (one valley), at the zone-boundary point k = (0, 0, 0.5) (one valley, 0.19 eV lower) and at the zone-boundary point k = (0.5, 0.5, 0) (one valley, 0.25 eV lower). Here k is in the reciprocal axes of the conventional cell. Valleys with a barrier of under 15 meV between them count as one. Where two bands cross, the interpolation can make the crossing look like a valley.", "The sums count the calculated bands' states within 1.2 eV of the band edges, with BoltzTraP2's limit on the Fermi function's argument (fd._FD_XMAX) set to 60. For the second set, our script finds the mean squared velocity at each energy in bins of 0.005 meV, on up to eight randomly shifted k-meshes.", "BoltzTraP2 interpolated the bands from 1,854 k-points that symmetry leaves distinct, and misses further points near the edges by about 1 meV. The crystal's lattice planes lie up to 11.5 Å apart, so each k-point near a band edge was put on a line of 16 across the zone, at right angles to those planes. As a check, the sums were repeated with lines of half as many, and with a Fourier series that is smoother from one line to the next, each time with other random shifts. That changes the given tables of Seebeck coefficients and conductivities by 1% or less, with a coefficient's size taken as at least 86 μV/K and at most 500.", "The highest power factor is sought among the dopings of 10¹⁷ to 10²¹ per cm³ that give the coefficient the carriers' own sign, and leave the Fermi level within 0.5 eV of the gap. At 600 and 900 K it is still rising at one of those limits."]}, "run_times": {"this_property": ["r²SCAN single point, 2 runs (20 atoms): 15 s (30 k-points) and 32 s (120 k-points) on 4 vCPUs (AMD EPYC).", "r²SCAN single point with band energies (20 atoms, 30 k-points, bands at 73 k-points): 13 s on 16 vCPUs (AMD EPYC).", "r²SCAN single point with band energies (20 atoms, 30 k-points, bands at 11 k-points): 16 s on 4 vCPUs (AMD EPYC).", "r²SCAN+SOC single point with band energies, 8 runs (20 atoms, 30 k-points): from 13 s (bands at 8 k-points) to 54 s (bands at 84 k-points) on 16 vCPUs, summing to 4.9 min.", "Gaussian-process model of a hybrid's correction to the bands, 3 runs: 3 to 4 s each on 4 vCPUs (AMD EPYC), summing to 11 s.", "HSE06+SOC single point with band energies, 2 runs (20 atoms, 18 k-points, light settings): 2.9 min (bands at 12 k-points) and 4.2 min (bands at 18 k-points) on 16 vCPUs (AMD EPYC).", "r²SCAN+SOC single point with band energies, 13 runs (20 atoms, 30 k-points): from 66 s to 7.8 min (both of those: bands at 114 k-points) on 16 vCPUs (Intel Xeon), summing to 34 min.", "BoltzTraP2, band interpolation and Boltzmann transport, 3 runs (20 atoms, 32 bands): from 40 s (947 irreducible k-points) to 59 s (1,854 irreducible k-points) on 4 vCPUs (AMD EPYC), summing to 2.3 min.", "BoltzTraP2, band interpolation and search for valleys (20 atoms, 32 bands, 379 irreducible k-points): 5 s on 4 vCPUs (AMD EPYC).", "Together these used 12 vCPU-hours."]}}